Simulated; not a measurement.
{"formula": "AgInSe2", "space_group": "R3m", "property": "Seebeck coefficient against doping and temperature", "of": {"carriers": "electrons"}, "method": {"name": "Boltzmann equation at a constant relaxation time, on HSE06's bands with spin–orbit coupling, as our own script fitted them to its levels and r²SCAN's", "program": "The DFT code and BoltzTraP2 26.3.1", "known_error": "In our tests on five undoped semimetals at 300 K, it had the wrong sign in two, and missed the measured coefficients by 8 to 79 μV/K, while it gave another, Fe₂VAl, a false gap of about 1 eV. In later tests with the DFT code on ScAs and WSi₂, whose bands overlap by over 1 eV, it had the right signs, and missed their small coefficients by up to 7 μV/K. Our only test on a doped crystal whose bands overlap by over 0.1 eV in r²SCAN was Cu₃SbSe₄, which is really a semiconductor, and there it missed measured coefficients by up to 370 μV/K."}, "notes": ["BoltzTraP2 interpolated the bands from 399 k-points that symmetry leaves distinct, and misses further points near the edges by about 3 meV.", "Each mass is that of one parabolic band with as many electrons and the same conductivity or Seebeck coefficient. Those are of the electrons alone, and count the undoped crystal's own among them.", "The values without an axis are for grains of all orientations side by side.", "While one sign of carrier conducts, the coefficient depends on how the relaxation time changes with energy, and not on its length. The second set of values has scattering in proportion to the density of states, which in doped crystals missed measurements by more, nearly always falling short, and sometimes had the wrong sign. Among undoped semimetals it had the measured sign in CoSi, NbP, NbAs, TaAs and ScAs, but on r²SCAN's bands not in Fe₂VAl.", "Doping only moves the Fermi level in the static crystal's bands, which is crude at 10²¹ per cm³. Phonon drag and polarons are left out, and whether the crystal can be so doped or so heated isn't calculated.", "The remaining notes are on the crystal's structure and ground state.", "r²SCAN+rVV10 puts Cu's and Ag's filled d levels too high, so such a compound's gap is typically 0.6 to 1.1 eV too narrow, and can close."], "caution": "Some of these results are doubtful; see the notes after them.", "values": {"net_doping_per_cm3": [1e+18, 1e+19, 1e+20, 1e+21], "seebeck_coefficient_microvolt_per_K": {"300 K": [-27, -41, -99, null], "600 K": [-21, -26, -69, null], "900 K": [-15, -19, -49, null]}, "seebeck_coefficient_with_scattering_by_density_of_states_microvolt_per_K": {"300 K": [-75, -86, -136, null], "600 K": [-120, -123, -130, null], "900 K": [-109, -110, -110, null]}, "seebeck_coefficient_by_axis_microvolt_per_K": {"a": {"300 K": [-17, -32, -95, null], "600 K": [-7, -13, -60, null], "900 K": [-2, -6, -39, null]}, "c": {"300 K": [-87, -98, -122, null], "600 K": [-100, -103, -112, null], "900 K": [-91, -92, -97, null]}}, "conductivity_over_relaxation_time_1e18_per_ohm_m_s": {"300 K": [4.5, 4.6, 7.6, null], "600 K": [10, 10, 12, null], "900 K": [16, 16, 17, null]}, "conductivity_over_relaxation_time_by_axis_1e18_per_ohm_m_s": {"a": {"300 K": [5.7, 5.8, 9.4, null], "600 K": [13, 13, 15, null], "900 K": [20, 20, 21, null]}, "c": {"300 K": [1.9, 2.0, 3.9, null], "600 K": [4.4, 4.5, 6.1, null], "900 K": [6.8, 6.9, 8.3, null]}}, "undoped_seebeck_coefficient_microvolt_per_K": {"300 K": -25, "600 K": -20, "900 K": -15}, "undoped_seebeck_coefficient_with_scattering_by_density_of_states_microvolt_per_K": {"300 K": -74, "600 K": -120, "900 K": -109}, "undoped_seebeck_coefficient_by_axis_microvolt_per_K": {"a": {"300 K": -15, "600 K": -6, "900 K": -2}, "c": {"300 K": -86, "600 K": -100, "900 K": -91}}, "undoped_conductivity_over_relaxation_time_1e18_per_ohm_m_s": {"300 K": 4.5, "600 K": 10, "900 K": 16}, "undoped_conductivity_over_relaxation_time_by_axis_1e18_per_ohm_m_s": {"a": {"300 K": 5.7, "600 K": 13, "900 K": 20}, "c": {"300 K": 1.9, "600 K": 4.4, "900 K": 6.8}}, "undoped_carriers_of_each_sign_per_cm3": {"300 K": 3.7e+19, "600 K": 9.1e+19, "900 K": 1.4e+20}, "fermi_level_above_the_conduction_band_bottom_eV": {"300 K": [-0.01, 0.0, 0.04, null], "600 K": [0.0, 0.01, 0.04, null], "900 K": [0.02, 0.03, 0.06, null]}, "conductivity_mass_in_electron_masses": {"300 K": [0.43, 0.43, 0.43, null], "600 K": [0.42, 0.42, 0.42, null], "900 K": [0.41, 0.41, 0.41, null]}, "seebeck_mass_in_electron_masses": {"300 K": [1.3, 1.3, 1.1, null], "600 K": [0.88, 0.87, 0.81, null], "900 K": [0.68, 0.68, 0.65, null]}, "highest_power_factor_over_relaxation_time_1e10_W_per_m_K2_s": {"300 K": 8.2, "600 K": 11, "900 K": 13}, "doping_at_that_power_factor_per_cm3": {"300 K": 1e+20, "600 K": 2e+20, "900 K": 4e+20}, "seebeck_coefficient_at_that_power_factor_microvolt_per_K": {"300 K": -93, "600 K": -77, "900 K": -68}, "with_a_coefficient_of_at_least_100_microvolt_per_K": {"highest_power_factor_over_relaxation_time_1e10_W_per_m_K2_s": {"300 K": 7.1}, "doping_at_that_power_factor_per_cm3": {"300 K": 9e+19}, "seebeck_coefficient_at_that_power_factor_microvolt_per_K": {"300 K": -100}}, "overlap_of_these_bands_eV": 0.01}, "structure": {"cell": {"a": 4.316, "c": 20.672}, "sites": [["Ag", "3a", 0, 0, 0], ["In", "3a", 0, 0, 0.4814], ["Se", "3a", 0, 0, 0.36], ["Se", "3a", 0, 0, 0.8666]], "relaxed_in": "r²SCAN+rVV10", "starting_structure": "a calculated one from the Alexandria database"}, "ground_state": {"method": "r²SCAN+rVV10", "program": "dft", "energy_above_hull_meV_per_atom": 84, "magnetic_order": "none"}, "notes_on_the_results": {"notes": ["The bands are r²SCAN's, corrected by a fit to HSE06's own levels at 83 k-points. Near the edges the fit misses a point that is left out of it by about 21 meV, on average.", "The bands have next to no gap or overlap, against an overlap of 0.15 eV in r²SCAN with spin–orbit coupling. A narrow gap or an overlap can change much with the method, and these results with it.", "Within 0.3 eV of their bottom, the conduction bands have minima at a point near k = (0.06, 0.02, 0.01) (one valley). Here k is in the reciprocal axes of the conventional cell. Near the valence band's top the fit misses one of HSE06's own levels by 50 meV. Near the conduction band's bottom the fit misses one of HSE06's own levels by 33 meV, so a valley there may be only the fit's, and the electrons' masses and coefficients may be well off. Valleys with a barrier of under 15 meV between them count as one.", "If the real crystal has a gap, even HSE06 may leave it too narrow or closed, since the structure was relaxed without one, which can move the bonds that set it.", "The undoped crystal's own electrons and holes change the coefficient by 10 μV/K or more up to 10²⁰ per cm³ at 300 K, up to 10²⁰ at 600 K and up to 10²⁰ at 900 K, and the second set's often at heavier doping and lower temperature too. Those values hang on the overlap, and on giving electrons and holes the same relaxation time.", "The undoped values hang on the overlap, and the coefficient above all on the assumption that electrons and holes have the same relaxation time.", "A null Seebeck coefficient at one doping is where the Fermi level would lie over 0.5 eV beyond the overlap, which wasn't calculated.", "The highest power factor is sought among the dopings of 10¹⁷ to 10²¹ per cm³ that give the coefficient the carriers' own sign, and leave the Fermi level within 0.5 eV of the overlap. At 300, 600 and 900 K its coefficient is under 100 μV/K in size, so the carriers' own conduction of heat would leave a poor thermoelectric.", "The remaining notes are on the crystal's structure and ground state.", "The crystal lies 84 meV per atom above another structure of this formula, a measured one (COD 1509409) in space group I-42d."]}, "run_times": {"this_property": ["r²SCAN single point, 2 runs (4 atoms): 6 s (108 k-points) and 27 s (2,048 k-points) on 4 vCPUs (AMD EPYC).", "r²SCAN single point with band energies, 3 runs (4 atoms, 500 k-points): from 8 s (bands at 11 k-points) to 20 s (bands at 213 k-points) on 4 vCPUs (AMD EPYC), summing to 37 s.", "r²SCAN single point with band energies (4 atoms, 500 k-points, bands at 663 k-points): 13 s on 16 vCPUs (AMD EPYC).", "r²SCAN+SOC single point with band energies, 7 runs (4 atoms, 500 k-points): from 12 s (bands at 10 k-points) to 34 s (bands at 185 k-points) on 16 vCPUs (Intel Xeon), summing to 2.9 min.", "Gaussian-process model of a hybrid's correction to the bands, 5 runs: 1 to 3 s each on 4 vCPUs (AMD EPYC), summing to 10 s.", "HSE06+SOC single point with band energies, 4 runs (4 atoms, 64 k-points, light settings): from 2.0 min (bands at 22 k-points) to 3.2 min (bands at 17 k-points) on 16 vCPUs (Intel Xeon), summing to 9.6 min.", "BoltzTraP2, band interpolation and Boltzmann transport (4 atoms, 8 bands, 399 irreducible k-points): 19 s on 4 vCPUs (AMD EPYC).", "BoltzTraP2, band interpolation and search for valleys (4 atoms, 8 bands, 399 irreducible k-points): 17 s on 4 vCPUs (AMD EPYC).", "Together these used 3.5 vCPU-hours."]}}